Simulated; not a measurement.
{"formula": "RbCrGeS3", "space_group": "P2_1/m", "property": "refractive index and optical absorption", "method": {"name": "r²SCAN by independent particles, moved to HSE06's gap, without excitons, local fields, phonons or spin–orbit coupling", "program": "dft", "known_error": "We have no test on magnets, and in our tests on 54 other crystals with direct gaps over 1.2 eV, it missed the refractive index measured below the gap by 3% on average."}, "notes": ["In a magnet one shift for all transitions is crude, and those within an ion's own shell, which colour many such crystals, are missing.", "HSE06 can open a false gap in a magnetic chalcogenide, pnictide or intermetallic compound of V, Cr, Fe, Co or Ni that is really a metal, or make a real gap far too wide: in one of our tests three times the measured one.", "The onsets share the error of HSE06's gap. In our tests on 44 magnetic insulators of 3d metals, HSE06 missed the measured gap, mostly an edge of absorption, by 0.7 eV on average, and was usually too wide.", "Coordinates of k are in the reciprocal axes of the conventional cell.", "The remaining notes are on the crystal's structure and ground state.", "r²SCAN can choose the wrong magnetic order, or give one to a crystal that really has none."], "caution": "Some of these results are doubtful; see the notes after them.", "structure": {"cell": {"a": 8.287, "b": 3.645, "c": 10.268, "beta": 112.68}, "sites": [["Rb", "2e", 0.2186, 0.25, 0.2568], ["Cr", "2e", 0.6247, 0.25, 0.1502], ["Ge", "2e", 0.1373, 0.25, 0.5611], ["S", "2e", 0.1541, 0.25, 0.7897], ["S", "2e", 0.5848, 0.25, 0.9085], ["S", "2e", 0.6546, 0.25, 0.4008]], "relaxed_in": "r²SCAN", "starting_structure": "a calculated one from the Open Quantum Materials Database"}, "values": {"refractive_index_at_long_wavelengths": 2.69, "electronic_permittivity": 7.24, "refractive_index_at_589_nm": 3.07, "refractive_index_at_589_nm_by_polarisation": {"at 14° from c": 2.56, "at 37° from a": 3.24, "along b": 3.37}, "birefringence_at_long_wavelengths": 0.617, "birefringence_at_589_nm": 0.813, "abbe_number": null, "onset_of_direct_absorption_at_1_per_μm_eV": 1.6, "onset_above_band_gap_eV": 0.24, "onset_of_direct_absorption_at_10_per_μm_eV": 2.14, "direct_absorption_at_589_nm_per_μm": 8.9, "efficiency_of_an_ideal_solar_cell_0.5_μm_thick_by_direct_absorption_percent": 25.0}, "ground_state": {"method": "r²SCAN", "program": "dft", "energy_above_hull_meV_per_atom": 47, "magnetic_order": "ferromagnetic", "kind_of_order_is_decided_in_this_method": false}, "notes_on_the_results": {"notes": ["Every transition is moved up by 0.48 eV, which makes the least direct gap 1.56 eV, as in HSE06. The band gap in HSE06 is 1.36 eV, and without phonons nothing is absorbed between the two.", "The transition across r²SCAN's least direct gap, at a point near k = (0, 0.09, 0.49), is weak: its Kane energy 2|p|²/m is 0.23 eV, as a mean over polarisations. The first transition at that point whose mean Kane energy is 1 eV or more lies 1.13 eV higher.", "Some polarisation reaches 1 per μm at 1.56 eV, and at 2.12 eV all of them do, a spread of 0.56 eV. The first polarisation lies along b and the last at 26° from c, 90° apart.", "Up to 9 eV, the mean ε₂, smoothed by 0.1 eV, has peaks of 2.4 at 2.1 eV, 7.6 at 2.9 eV, 7.4 at 4.2 eV and 8.3 at 5.3 eV.", "Light of 589 nm lies above the direct gap, so the index there is the real part of a complex one, which we haven't tested and which can change fast with the wavelength. The mean index rises by 0.3263 from 656 to 486 nm, for an Abbe number of 6.3, which doesn't count, since the crystal absorbs at or near those wavelengths.", "Sunlight (AM1.5G) offers 34.4 mA/cm² above the band gap of 1.36 eV, of which a film 500 nm thick on a mirror, with no reflection at its front, absorbs 25.8 by direct transitions. With only the radiative loss of a perfect absorber with that gap, a film's efficiency would be 25.0%.", "The remaining notes are on the crystal's structure and ground state.", "The magnetic order is undecided, since the lowest states are too close to rank with confidence.", "The gap depends on the order: in r²SCAN and on the same k-points, another state, with opposed spins and no net moment, has a gap that is 0.05 eV wider.", "Without a U, the gap in r²SCAN of a compound with moments on an open d shell can be several times too narrow."]}, "run_times": {"this_property": ["HSE06 single point with band energies (12 atoms, 30 k-points, bands at 9 k-points, spin-polarised): 58 s on 16 vCPUs (Intel Xeon).", "PBEsol+U single point (12 atoms, 12 k-points, spin-polarised): 9 s on 4 vCPUs (Intel Xeon).", "HSE06 single point (12 atoms, 30 k-points, spin-polarised): 36 s on 16 vCPUs (Intel Xeon).", "r²SCAN single point with independent-particle optics (12 atoms, 144 k-points, 72-point k-mesh for the optics, 121 bands, k·p interpolation between the k-points, spin-polarised): 66 s on 16 vCPUs (Intel Xeon).", "r²SCAN single point with independent-particle optics (12 atoms, 144 k-points, 1 k-point for the optics, 29 empty bands, spin-polarised): 36 s on 16 vCPUs (Intel Xeon).", "Together these used 53 vCPU-minutes."]}}